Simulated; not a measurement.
{"series": "ZrO2 with 2 Si on cation sites, in a cell of 32 formula units, stress-free", "what_changes": "the dopants' arrangement", "about": "These values are gathered from the members' own records, and the series may have further members that aren't given here. A pair of members is compared in the methods that have both. The methods disagree on it if two put it in opposite orders, each by more than any stated margin, and it's otherwise too close to tell if one is within that margin. Signs are counted likewise. A percentage is null where the mean size is within the margin. Agreement between methods doesn't show that they're right.", "quantities": [{"quantity": "the monoclinic (P2₁/c) phase's energy over the polar phase's, in meV per formula unit"}, {"quantity": "the tetragonal (P4₂/nmc) phase's energy over the polar phase's, in meV per formula unit"}, {"quantity": "the polar phase's gap, in eV", "methods_and_checks": ["DFT, from structures that the learned potential PET-MAD proposed. Each semilocal functional has its own relaxations, and any other method is a single point on those of r²SCAN+rVV10. The gap counts a defect's level. The nearest checks against measurements follow. The HSE06 gap, against a film of Hf0.5Zr0.5O2: 6% too high on 1 value (mark 10%). This met our marks."], "members": [{"member": "in quasi-random arrangement 1", "LDA": 3.77}, {"member": "in quasi-random arrangement 2", "LDA": 3.67}, {"member": "in quasi-random arrangement 3", "LDA": 3.74}, {"member": "filling adjacent cation planes in turn, normal to the polar phase's b axis", "LDA": 3.78}, {"member": "filling adjacent cation planes in turn, normal to the polar phase's c axis", "note": "The polar phase isn't kept in LDA."}], "agreement": {"margin": 0.03, "all methods": {"on_each_member's_sign": {"agree": 5, "disagree": 0}, "on_each_pair's_order": {"agree": 6, "disagree": 0, "too_close_to_tell": 4}}}}, {"quantity": "the barrier to uniform reversal by the tetragonal structure, in meV per formula unit"}, {"quantity": "the barrier to uniform reversal across the cation planes, in meV per formula unit"}, {"quantity": "the barrier on the lowest free path found, in meV per formula unit"}, {"quantity": "the polarisation that reverses by the tetragonal structure, in μC/cm²", "methods_and_checks": ["DFT, from structures that the learned potential PET-MAD proposed. Each semilocal functional has its own relaxations, and any other method is a single point on those of r²SCAN+rVV10. The nearest checks against measurements follow, for r²SCAN+rVV10. The polarisation by the tetragonal route, against spontaneous ones inferred from Y-doped HfO2 films: 12% off on 3 values (mark 20%). This met our marks. That polarisation, against √3 times the remanent one of (111) HfO2 films with Ce, Y or Zr: 2.1 times as large on 5 values (mark 20%); the changes are 46% off; 2 of 2 go the right way. This missed our marks. A remanent value counts only the part of a film that is polar and switches."], "members": [{"member": "in quasi-random arrangement 1", "note": "No value, as the reversed state relaxed to a structure nearer to the tetragonal phase."}, {"member": "in quasi-random arrangement 2", "LDA": 40.0}, {"member": "in quasi-random arrangement 3", "LDA": 50.2}, {"member": "filling adjacent cation planes in turn, normal to the polar phase's b axis", "note": "No value, as the reversed state relaxed to a structure nearer to the tetragonal phase."}, {"member": "filling adjacent cation planes in turn, normal to the polar phase's c axis", "note": "The polar phase isn't kept in LDA."}], "agreement": {"margin": 0.3, "all methods": {"on_each_member's_sign": {"agree": 3, "disagree": 0}, "on_each_pair's_order": {"agree": 3, "disagree": 0}}}}, {"quantity": "the polarisation that reverses across the cation planes, in μC/cm²", "methods_and_checks": ["DFT, from structures that the learned potential PET-MAD proposed. Each semilocal functional has its own relaxations, and any other method is a single point on those of r²SCAN+rVV10. The nearest checks against measurements follow, for r²SCAN+rVV10. The polarisation by the tetragonal route, against spontaneous ones inferred from Y-doped HfO2 films: 12% off on 3 values (mark 20%). This met our marks. That polarisation, against √3 times the remanent one of (111) HfO2 films with Ce, Y or Zr: 2.1 times as large on 5 values (mark 20%); the changes are 46% off; 2 of 2 go the right way. This missed our marks. A remanent value counts only the part of a film that is polar and switches."], "members": [{"member": "in quasi-random arrangement 1", "LDA": 78.8}, {"member": "in quasi-random arrangement 2", "LDA": 83.2}, {"member": "in quasi-random arrangement 3", "note": "No value, as the reversed state relaxed to a structure nearer to the tetragonal phase."}, {"member": "filling adjacent cation planes in turn, normal to the polar phase's b axis", "LDA": 79.3}, {"member": "filling adjacent cation planes in turn, normal to the polar phase's c axis", "note": "The polar phase isn't kept in LDA."}], "agreement": {"margin": 0.3, "all methods": {"on_each_member's_sign": {"agree": 4, "disagree": 0}, "on_each_pair's_order": {"agree": 6, "disagree": 0}}}}]}